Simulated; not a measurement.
{"formula": "SnTaS2", "space_group": "P6_3/mmc", "property": "Mössbauer parameters", "of": {"nucleus": "119Sn"}, "method": {"name": "r²SCAN", "program": "dft", "known_error": "In our tests its isomer shifts missed 27 measured ones by 0.12 mm/s on average, and its splittings were typically a quarter off, and too large for tin(II)."}, "notes": ["The parameters are for atoms at rest. The splitting has the sign of eQVzz, for the excited nucleus's tabulated quadrupole moment Q of −132 mb (Stone, IAEA, INDC(NDS)-0833, 2021).", "The isomer shift is against CaSnO₃ or SnO₂, from the density at the nucleus by a straight line that is fitted to measured shifts. How well it ranks similar crystals hasn't been tested.", "Spin–orbit coupling is left out, which can move the gradients at and beside Sn and Ta. In our tests it moved some heavy elements' by next to nothing, and Bi's in Bi₂Se₃ by over half."], "structure": {"cell": {"a": 3.328, "c": 17.54}, "sites": [["Sn", "2a", 0, 0, 0], ["Ta", "2c", "1/3", "2/3", 0.25], ["S", "4e", 0, 0, 0.1616]], "relaxed_in": "r²SCAN", "starting_structure": "a measured one from the Crystallography Open Database"}, "values": {"sites": {"Sn": {"isomer_shift_mm_per_s": 3.1, "quadrupole_splitting_mm_per_s": -1.36, "Vzz_1e21_V_per_m2": 16.4, "asymmetry": 0, "Vzz_axis": "along c (towards a neighbouring S)"}}}, "ground_state": {"method": "r²SCAN", "program": "dft", "energy_above_hull_meV_per_atom": 2, "magnetic_order": "none"}, "notes_on_the_results": {"notes": ["By Löwdin's projections, Sn's valence shell holds 1.71 s and 2.09 p electrons, of which the p orbital along the axis of Vzz holds 0.55 electrons, and the two across it 0.77 each on average. These counts move charge from anions to cations, so they compare only between sites with like neighbours, and to about 0.03 electron. They can explain a change of tens of percent in a gradient, but no smaller one. In a few test crystals an s electron was worth about +3.6 mm/s of shift, and a p electron −0.4.", "The remaining notes are on the crystal's structure and ground state.", "Spin–orbit coupling takes the ground state's density of states at the Fermi level from 0.25 to 0.31 per eV per atom."]}, "run_times": {"this_property": ["r²SCAN single point with electric field gradients (8 atoms, 3,125 k-points): 28 s on 16 vCPUs (Intel Xeon).", "r²SCAN single point with electric field gradients (8 atoms, 1,444 k-points): 8 s on 4 vCPUs (AMD EPYC).", "r²SCAN single point (8 atoms, 675 k-points): 7 s on 4 vCPUs (AMD EPYC).", "Together these used 8.5 vCPU-minutes."]}}